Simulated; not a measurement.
{"formula": "SrPdZrS3", "space_group": "P2_1/m", "property": "Bader charges", "method": {"name": "r²SCAN, with Bader's analysis of the density", "program": "our DFT code", "known_error": "In our tests on over 100 crystals, our DFT code's and VASP's mean charges of an element differed by 0.01 e in the median, and by about 0.3 e at most, in perchlorates, where our DFT code's match a calculation with all the electrons."}, "notes": ["Sites are numbered by element in the order of the structure's list, and are given only where an element's atoms differ by 0.05 e or more.", "A Bader charge is not an oxidation state: in a salt it's usually smaller, and in an alloy it also counts how the atoms share the space.", "Our own script averages the atoms' charges, and gives any maximum of the density on a bond between two like atoms of a non-metal or metalloid to those atoms.", "Electrons between the atoms, as in an electride, count as an atom's unless the density has a maximum there."], "caution": "The crystal's structure or ground state is in some doubt; see the notes after the results.", "values": {"mean_charges_e": {"Sr": 1.52, "Pd": -0.12, "Zr": 2.07, "S": -1.16}, "charges_of_unlike_sites_e": {"S1": -1.19, "S2": -1.31, "S3": -0.97}, "mean_basin_volumes_Å3": {"Sr": 18.3, "Pd": 18.1, "Zr": 12.6, "S": 25.8}}, "structure": {"cell": {"a": 7.654, "b": 3.824, "c": 9.07, "beta": 107.58}, "sites": [["Sr", "2e", 0.2354, 0.25, 0.2711], ["Pd", "2e", 0.1247, 0.25, 0.5872], ["Zr", "2e", 0.6937, 0.25, 0.1783], ["S", "2e", 0.0864, 0.25, 0.8493], ["S", "2e", 0.5632, 0.25, 0.8704], ["S", "2e", 0.6992, 0.25, 0.4555]], "relaxed_in": "r²SCAN", "starting_structure": "a calculated one from the Alexandria database"}, "ground_state": {"method": "r²SCAN", "program": "our DFT code", "energy_above_hull_meV_per_atom": 24, "magnetic_order": "none"}, "notes_on_the_results": {"notes": ["The remaining notes are on the crystal's structure and ground state.", "The ground state's bands, in r²SCAN, touch or overlap only slightly, and that functional can close a real gap."]}, "run_times": {"this_property": ["Our DFT code, r²SCAN single point with Bader charges (12 atoms, 360 k-points): 15 s on 16 vCPUs (AMD EPYC)."]}}